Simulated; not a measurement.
{"formula": "Zr2VGa2", "space_group": "P4/mbm", "property": "plasma frequency and Fermi velocity", "method": {"name": "r²SCAN", "program": "The DFT code and BoltzTraP2 26.3.1", "known_error": "In our tests on 28 metals, its plasma frequencies missed the measured ones by 13% in the median and were mostly too high, most of all in the magnets Fe and FeSn, at 1.7 and 2.6 times the measured."}, "notes": ["BoltzTraP2 interpolated the bands from 364 irreducible k-points. The sums over the Fermi surface are at 300 K, without spin–orbit coupling. The plasma frequency is Drude's, unscreened. All electrons are taken to have one mean free path λ, which isn't calculated. Correlations that make electrons heavier are left out.", "These are the figures of the magnetic order that is given, and can change much with that order.", "The remaining notes are on the crystal's structure and ground state.", "r²SCAN can give a metal moments that are too large, or that the real one lacks, and can choose the wrong order."], "structure": {"cell": {"a": 6.971, "c": 3.801}, "sites": [["Zr", "4g", 0.1759, 0.6759, 0], ["V", "2b", 0, 0, 0.5], ["Ga", "4h", 0.3737, 0.8737, 0.5]], "relaxed_in": "r²SCAN", "starting_structure": "a calculated one from the Alexandria database"}, "values": {"plasma_frequency_eV": 1.55, "rms_fermi_velocity_1e5_m_per_s": 2.49, "resistivity_times_mean_free_path_1e-16_ohm_m2": 55.8, "lowest_plasma_frequency_eV": 1.4, "highest_plasma_frequency_eV": 1.62, "resistivity_times_mean_free_path_along_best_axis_1e-16_ohm_m2": 48.5, "resistivity_times_mean_free_path_along_worst_axis_1e-16_ohm_m2": 80.1}, "ground_state": {"method": "r²SCAN", "program": "dft", "energy_above_hull_meV_per_atom": 0, "magnetic_order": "antiferromagnetic"}, "notes_on_the_results": {"notes": ["The plasma frequency is 1.62 eV in the ab plane and 1.40 along c, with a root mean square of 1.55. On their own k-mesh, these sums have 0.27 states per eV and atom at the Fermi level.", "The resistivity times λ is 48.5 × 10⁻¹⁶ Ω m² in the ab plane and 80.1 along c, with a harmonic mean of 55.8."]}, "run_times": {"this_property": ["r²SCAN single point with band energies, 7 runs (20 atoms, 250 k-points, spin-polarised): from 30 s (bands at 70 k-points) to 84 s (bands at 320 k-points) on 16 vCPUs (AMD EPYC), summing to 7.0 min.", "BoltzTraP2, band interpolation and Boltzmann transport, 4 runs (20 atoms, 18 bands): from 3 s (30 irreducible k-points) to 4 s (364 irreducible k-points) on 4 vCPUs, summing to 15 s.", "Together these used 1.9 vCPU-hours."]}}